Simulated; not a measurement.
{"formula": "In2Te3", "space_group": "R-3m", "property": "surface energy and work function", "of": {"face": "(1 1 -2 6)", "terminations": ["half a plane of Te, with half a plane of In at 0.20 Å and In at 0.59 Å beneath it as cut", "half a plane of In, with half a plane of Te at 0.20 Å and Te at 0.78 Å beneath it as cut"]}, "method": {"name": "r²SCAN+rVV10 on a slab", "program": "dft"}, "notes": ["The cut isn't flat, but goes round some atoms.", "The cut breaks 12.0 In–Te (2.88 to 3.15 Å) bonds per nm², for the two new faces together.", "The slab's two sides differ, so its energy and stress are their means, and any pair of numbers is in the order of the terminations.", "The slab is bare and stoichiometric. A learned potential (PET-OMat) chose its cut and starting positions, from which r²SCAN+rVV10 relaxed it, with its middle held.", "The values leave out spin–orbit coupling.", "The remaining notes are on the crystal's structure and ground state.", "A real form can lie above another if it is made at high pressure or temperature. DFT can also misrank two forms, as r²SCAN puts rutile above anatase, and hcp Co above bcc."], "caution": "Some of these results are doubtful; see the notes after them.", "structure": {"cell": {"a": 4.265, "c": 29.46}, "sites": [["In", "6c", 0, 0, 0.3998], ["Te", "3a", 0, 0, 0], ["Te", "6c", 0, 0, 0.2163]], "relaxed_in": "r²SCAN+rVV10", "starting_structure": "a calculated one from the Materials Project", "slab": {"atoms": 60, "thickness_A": 11.7, "surface_cell": {"a": 10.99, "b": 14.77, "gamma": 103.0}}}, "values": {"mean_surface_energy_J_per_m2": null, "work_function_eV": null}, "ground_state": {"method": "r²SCAN+rVV10", "program": "dft", "energy_above_hull_meV_per_atom": 43, "magnetic_order": "none"}, "notes_on_the_results": {"notes": ["More than 3.5 Å below the face, neighbouring atoms move 0.8 Å against each other as the slab relaxes, so it may no longer be a piece of this crystal. So its figures are unreliable, and none is given as a value.", "The remaining notes are on the crystal's structure and ground state.", "Another structure of this formula, one from OQMD in space group Cc, lies 43 meV per atom below the crystal."], "on_the_method": {"known_error": "None applies, since it gives no value."}}, "run_times": {"this_property": ["The learned potential PET-OMat, first guess at the structure, which DFT may not use (5 atoms): 9 s on 4 vCPUs (AMD EPYC).", "The learned potential PET-OMat, screening and relaxations of candidate slabs, 4 runs (at most 112 atoms): from 66 s (1 face) to 2.9 min (14 faces) on 16 vCPUs, summing to 7.7 min.", "r²SCAN+rVV10 relaxation in a fixed cell, 6 runs (cell with vacuum): from 5.2 min (25 atoms, 36 k-points, 8 steps) to 89 min (60 atoms, 12 k-points, 12 steps) on 16 vCPUs, summing to 2.6 h.", "r²SCAN+rVV10 single point, 10 runs: from 18 s (5 atoms, 1,404 k-points) to 47 min (60 atoms, 20 k-points, cell with vacuum) on 16 vCPUs, summing to 69 min.", "r²SCAN+rVV10 single point (5 atoms, 1,300 k-points): 59 s on 4 vCPUs (AMD EPYC).", "Together these used 63 vCPU-hours.", "These runs were for 6 cuts of its faces together."]}}